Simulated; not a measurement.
{"formula": "Sr3PdGa10O20", "space_group": "C2/m", "property": "band gap under pressure", "method": {"name": "r²SCAN, from cells of slightly less and more volume with the shape and atoms relaxed, at 0 K", "program": "dft", "known_error": "In our tests of r²SCAN on nine mostly stiff crystals without moments, the gap's dE/d ln V was on average 1.0 eV from the measured one and its dE/dP 7 meV per GPa, though a soft crystal's error per GPa can be many times that."}, "notes": ["The remaining notes are on the crystal's structure and ground state.", "In our tests on compounds of Rh, Ir, Pd, Pt or Au with oxygen or a halogen, the gap in r²SCAN was typically 30 to 50% narrower than HSE06's, which may itself be too wide."], "values": {"gap_slope_with_pressure_meV_per_GPa": -18.8, "gap_slope_with_log_volume_eV": 1.99, "least_direct_gap_slope_with_log_volume_eV": 2.19, "hydrostatic_bulk_modulus_GPa": 106}, "structure": {"cell": {"a": 15.509, "b": 11.621, "c": 5.153, "beta": 108.75}, "sites": [["Sr", "2a", 0, 0, 0], ["Sr", "4i", 0.2749, 0, 0.291], ["Pd", "2b", 0, 0.5, 0], ["Ga", "4h", 0, 0.3672, 0.5], ["Ga", "8j", 0.1385, 0.2838, 0.168], ["Ga", "8j", 0.1424, 0.1361, 0.6549], ["O", "4i", 0.0943, 0, 0.4948], ["O", "4i", 0.4326, 0, 0.6019], ["O", "8j", 0.0752, 0.382, 0.8876], ["O", "8j", 0.0802, 0.2528, 0.4248], ["O", "8j", 0.1408, 0.1407, 0.011], ["O", "8j", 0.2407, 0.3632, 0.3493]], "relaxed_in": "r²SCAN", "starting_structure": "a guess, made by putting other elements into another crystal's structure, and relaxing or resizing it with learned potentials"}, "ground_state": {"method": "r²SCAN", "program": "dft", "energy_above_hull_meV_per_atom": 0, "band_gap_eV": 2.45, "magnetic_order": "none"}, "notes_on_the_results": {"notes": ["With 2% less and more volume (steps of 0.02 in ln V), and the shape and atoms relaxed, the pressure changes by +2.22 and −2.03 GPa, which is a bulk modulus of 106 GPa. Each 1% of volume changes a by 0.51%, b by 0.29% and c by 0.28%, and the angles too.", "The r²SCAN gap changes by −43 meV when squeezed and by +36 meV when stretched, so dE/d ln V is 1.99 eV and dE/dP is −18.8 meV per GPa.", "The least direct gap changes by −48 meV when squeezed and by +40 meV when stretched, so its dE/d ln V is 2.19 eV and its dE/dP is −20.7 meV per GPa."]}, "run_times": {"this_property": ["r²SCAN relaxation in a fixed cell, 7 runs (34 atoms, 105 k-points): from 23 s (1 step) to 63 s (5 steps) on 16 vCPUs (AMD EPYC), summing to 4.8 min.", "r²SCAN single point with band energies, 3 runs (34 atoms, 24 k-points, bands at 52 k-points): 15 to 20 s each on 16 vCPUs (AMD EPYC), summing to 53 s.", "Together these used 91 vCPU-minutes."]}}